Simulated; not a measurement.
{"formula": "YNiAl", "space_group": "P-62m", "property": "electric field gradients and quadrupole couplings", "method": {"name": "r²SCAN", "program": "dft", "known_error": "In our tests on 74 crystals, 83 quadrupole couplings of various elements lay typically 10% from the measured ones, and within 25% four times in five, though small ones can be far off."}, "notes": ["The remaining notes are on the crystal's structure and ground state.", "A real form can lie above another if it is made at high pressure or temperature. DFT can also misrank two forms, as r²SCAN puts rutile above anatase, and hcp Co above bcc."], "caution": "Some of these results are doubtful; see the notes after them.", "structure": {"cell": {"a": 7.017, "c": 3.809}, "sites": [["Y", "3f", 0.4181, 0, 0], ["Ni", "1a", 0, 0, 0], ["Ni", "2d", "1/3", "2/3", 0.5], ["Al", "3g", 0.7661, 0, 0.5]], "relaxed_in": "r²SCAN", "starting_structure": "a calculated one from the Materials Project"}, "values": {"sites": null}, "ground_state": {"method": "r²SCAN", "program": "dft", "energy_above_hull_meV_per_atom": 8, "magnetic_order": "none"}, "notes_on_the_results": {"notes": ["The gradients are for atoms at rest. Vzz is the tensor's principal value of largest size, in 10²¹ V/m², and η its asymmetry. C_Q is the size of eQVzz/h, for ²⁷Al, which has spin 5/2 and Q = +146.6 mb (Stone, IAEA, INDC(NDS)-0833, 2021). A site's number counts its element's sites in the structure's order. None is given as a value, since a gradient at Al didn't settle.", "The gradient at Al didn't settle, since its Vzz of about +0.24 changes by 0.08 on a coarser mesh of k-points.", "Vzz at other sites: Y −2.67, Ni1 +1.79, Ni2 +7.13. Vzz at Ni1 is unsure, since it changes much with the k-points.", "At another element's site that isn't called unsure, a coarser mesh of k-points may change the gradient by up to a quarter, or by 0.04 × 10²¹ V/m² where it is small.", "The remaining notes are on the crystal's structure and ground state.", "The crystal lies 8 meV per atom above another structure of this formula, one built by analogy with a form of YNiGa, in space group Pnma."]}, "run_times": {"this_property": ["r²SCAN single point with electric field gradients (9 atoms, 3,168 k-points): 12 s on 16 vCPUs (AMD EPYC).", "r²SCAN single point with electric field gradients (9 atoms, 1,377 k-points): 35 s on 4 vCPUs (AMD EPYC).", "Together these used 5.5 vCPU-minutes."]}}